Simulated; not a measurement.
{"formula": "NaMg4As3", "space_group": "R-3m", "property": "Bader charges", "method": {"name": "r²SCAN, with Bader's analysis of the density", "program": "our DFT code", "known_error": "In our tests on over 100 crystals, our DFT code's and VASP's mean charges of an element differed by 0.01 e in the median, and by about 0.3 e at most, in perchlorates, where our DFT code's match a calculation with all the electrons."}, "notes": ["Sites are numbered by element in the order of the structure's list, and are given only where an element's atoms differ by 0.05 e or more.", "A Bader charge is not an oxidation state: in a salt it's usually smaller, and in an alloy it also counts how the atoms share the space.", "Our own script averages the atoms' charges, and gives any maximum of the density on a bond between two like atoms of a non-metal or metalloid to those atoms.", "The remaining notes are on the crystal's structure and ground state.", "The gap in r²SCAN is typically 20 to 30% too narrow, by our tests."], "values": {"mean_charges_e": {"Na": 0.85, "Mg": 1.58, "As": -2.39}, "charges_of_unlike_sites_e": {"As1": -2.49, "As2": -2.34}, "mean_basin_volumes_Å3": {"Na": 10.0, "Mg": 7.2, "As": 48.7}}, "structure": {"cell": {"a": 4.381, "c": 33.428}, "sites": [["Na", "3a", 0, 0, 0], ["Mg", "6c", 0, 0, 0.1999], ["Mg", "6c", 0, 0, 0.4052], ["As", "3b", 0, 0, 0.5], ["As", "6c", 0, 0, 0.2764]], "relaxed_in": "r²SCAN", "starting_structure": "a calculated one, made by putting other elements into a structure from the Materials Project or the Crystallography Open Database and relaxing it with the learned potential PET-OMat"}, "ground_state": {"method": "r²SCAN", "program": "our DFT code", "energy_above_hull_meV_per_atom": 24, "magnetic_order": "none"}, "run_times": {"this_property": ["Our DFT code, r²SCAN single point with Bader charges (8 atoms, 338 k-points): 20 s on 4 vCPUs (Intel Xeon)."]}}